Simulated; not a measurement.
{"formula": "NaAg2CeCl8", "space_group": "P2/m", "property": "Bader charges", "method": {"name": "r²SCAN+rVV10, with Bader's analysis of the density", "program": "our DFT code", "known_error": "In our tests on over 100 crystals, our DFT code's and VASP's mean charges of an element differed by 0.01 e in the median, and by about 0.3 e at most, in perchlorates, where our DFT code's match a calculation with all the electrons."}, "notes": ["Sites are numbered by element in the order of the structure's list, and are given only where an element's atoms differ by 0.05 e or more.", "A Bader charge is not an oxidation state: in a salt it's usually smaller, and in an alloy it also counts how the atoms share the space.", "Our own script averages the atoms' charges, and gives any maximum of the density on a bond between two like atoms of a non-metal or metalloid to those atoms.", "The remaining notes are on the crystal's structure and ground state.", "r²SCAN+rVV10 can choose the wrong magnetic order, or give one to a crystal that really has none."], "caution": "The crystal's structure or ground state is in some doubt; see the notes after the results.", "structure": {"cell": {"a": 6.083, "b": 7.798, "c": 6.531, "beta": 94.06}, "sites": [["Na", "1a", 0, 0, 0], ["Ag", "2l", 0.5, 0.2361, 0.5], ["Ce", "1b", 0, 0.5, 0], ["Cl", "2m", 0.2537, 0, 0.3579], ["Cl", "2n", 0.271, 0.5, 0.3502], ["Cl", "4o", 0.2399, 0.2621, 0.8477]], "relaxed_in": "r²SCAN+rVV10", "starting_structure": "a calculated one from the Alexandria database"}, "values": {"mean_charges_e": {"Na": 0.88, "Ag": 0.78, "Ce": 2.2, "Cl": -0.58}, "charges_of_unlike_sites_e": {"Cl1": -0.53, "Cl2": -0.56, "Cl3": -0.62}, "mean_basin_volumes_Å3": {"Na": 8.7, "Ag": 18.1, "Ce": 17.8, "Cl": 30.6}}, "ground_state": {"method": "r²SCAN+rVV10", "program": "our DFT code", "energy_above_hull_meV_per_atom": 42, "magnetic_order": "antiferromagnetic", "kind_of_order_is_decided_in_this_method": false}, "notes_on_the_results": {"notes": ["The remaining notes are on the crystal's structure and ground state.", "The magnetic order is undecided, since the lowest states are too close to rank with confidence.", "In r²SCAN+rVV10, a gap as narrow as this crystal's is often half the real one, or less."]}, "run_times": {"this_property": ["Our DFT code, r²SCAN+rVV10 single point with Bader charges (24 atoms, 144 k-points, spin-polarised): 3.0 min on 16 vCPUs (Intel Xeon)."]}}